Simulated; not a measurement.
{"formula": "FeGa3", "space_group": "P4_2/mnm", "property": "a calculation that gave no result", "of": {"calculation": "a core-hole calculation", "settings": {"element": "Fe", "functional": "hse06"}}, "method": {"name": "a core-hole calculation in HSE06, for the crystal as relaxed in r²SCAN", "program": "dft"}, "notes": ["The remaining notes are on the crystal's structure and ground state.", "In an intermetallic compound, boride, carbide or silicide of a transition metal, the gap in r²SCAN can be too wide as well as too narrow."], "structure": {"cell": {"a": 6.185, "c": 6.495}, "sites": [["Fe", "4f", 0.157, 0.157, 0], ["Ga", "4c", 0, 0.5, 0], ["Ga", "8j", 0.3447, 0.3447, 0.2637]], "relaxed_in": "r²SCAN", "starting_structure": "a measured one from the Crystallography Open Database"}, "ground_state": {"method": "r²SCAN", "program": "dft", "energy_above_hull_meV_per_atom": 0, "magnetic_order": "none"}, "notes_on_the_results": {"notes": ["The DFT code gave no binding energy, since with the hole the supercell's moments or occupations changed by more than it allows for a hole."]}, "run_times": {"this_calculation": ["HSE06 single point (16 atoms, 32 k-points): 20 s on 16 vCPUs (AMD EPYC).", "r²SCAN DFPT permittivity and Born charges with their ground state (16 atoms, 128 k-points, 128-point k-mesh for the density and further k-points of its own for the field's response): 21 s on 16 vCPUs (AMD EPYC).", "pydefect, image-charge correction: 3 s on 4 vCPUs (AMD EPYC).", "HSE06 ΔSCF core-level binding energy from a ground state and a spin-polarised core-hole run, with its final state rejected (32 atoms, 16 k-points): 45 min on 16 vCPUs (AMD EPYC).", "Together these used 12 vCPU-hours."]}}